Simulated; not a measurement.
{"formula": "Ca2NiCu3Ge4", "space_group": "P-4m2", "property": "optical response and colour of a metal", "method": {"name": "r²SCAN", "program": "dft", "known_error": "In our tests on 21 metals, its reflectance near 633 nm missed the measured one by 4 percentage points in the median, but by 19 to 28 in copper, TiN and AuAl₂, and in an earlier test by 38 in VN."}, "notes": ["The spectrum is that of independent particles, without local fields or spin–orbit coupling. The free electrons' damping isn't calculated, but taken as 0.1 eV. The transitions between bands are smeared by 0.1 eV, and their lifetimes, which would smooth peaks and dips, are left out.", "A reflectance is a flat surface's at normal incidence, and the colour is that of its mirror reflection in daylight. They and ε are means over polarisations. The film is free-standing and has that mean ε, and the sunlight is AM1.5G. The sphere is far smaller than the wavelength, and a value for a range is a mean over photon energy. The dip is the lowest clear local minimum from 390 to 750 nm, and its place is only rough.", "r²SCAN puts the filled d bands of Cu too high, so any transitions from them begin too low, in a true metal by some tenths of an eV.", "The lowest plasmon is taken as the first energy at which ε₁ rises through zero with an ε₂ under 2, or under 5 if that zero is sharp. The strongest peak of energy loss can lie far higher. Over 8 eV ε₁ often grazes zero, so the plasmon can be many eV wide, and another zero could have counted. Its energy hasn't been tested against measurement."], "structure": {"cell": {"a": 4.116, "c": 10.037}, "sites": [["Ca", "2g", 0, 0.5, 0.2439], ["Ni", "1a", 0, 0, 0], ["Cu", "1b", 0.5, 0.5, 0], ["Cu", "2g", 0, 0.5, 0.6365], ["Ge", "1c", 0.5, 0.5, 0.5], ["Ge", "1d", 0, 0, 0.5], ["Ge", "2g", 0, 0.5, 0.8767]], "relaxed_in": "r²SCAN", "starting_structure": "a calculated one from the Alexandria database"}, "values": {"unscreened_plasma_energy_of_free_electrons_eV": 5.65, "least_unscreened_plasma_energy_over_polarisations_eV": 4.14, "polarisation_of_plasmon_and_onset": "across c", "lowest_plasmon_eV": 14.55, "interband_onset_eV": null, "reflectance_percent": {"450 nm": 37, "550 nm": 57, "633 nm": 68, "650 nm": 69}, "permittivity_at_633_nm": {"ε1": -10, "ε2": 9.2}, "dip_in_reflectance": {"wavelength_nm": 450, "reflectance_percent": 37}, "interband_ε2": {"0.5 eV": 62, "0.75 eV": 38, "1 eV": 22, "1.25 eV": 30, "1.5 eV": 18, "2 eV": 8.4, "3 eV": 8.3, "5 eV": 8.8}, "plasmonic_quality_−ε1/ε2_at_633_nm": 1.1, "colour_CIELAB": {"L*": 80, "a*": 3, "b*": 20, "C*": 20}, "sunlight_absorbed_by_an_opaque_piece_percent": 33, "daylight_through_a_10_nm_film_percent": 45, "width_of_hyperbolic_range_eV": 0.0, "absorption_of_a_small_sphere_in_water_um2_per_um3": {"400 to 700 nm": 27, "700 to 1350 nm": 4.5}, "mean_interband_ε2_from_800_to_2500_nm": 31}, "ground_state": {"method": "r²SCAN", "program": "dft", "energy_above_hull_meV_per_atom": 53, "magnetic_order": "none"}, "notes_on_the_results": {"notes": ["The free electrons' plasma energy is 5.65 eV (6.3 across c and 4.1 along c). The plasmon is given for light polarised across c, where the crystal conducts best. That polarisation's ε₁ first rises through zero at 3.41 eV, but with an ε₂ of 8.5 that is too damped to count as a plasmon. The lowest zero that is sharp, or has little loss, is the plasmon at 14.55 eV.", "Up to 8 eV, the mean ε₂ of the transitions between bands has a local peak of 9.8 at 3.6 eV. For light polarised across c, the ε₂ of the transitions between bands is already over 1 at 0.3 eV, the lowest energy that is looked at, so no onset is given. A clear window, in which it stays under 1 just above the plasmon, is looked for only where the plasmon lies under 5 eV.", "At 633 nm, by axis, ε is −13 + 9.3i across c and −4.8 + 9.1i along c. Depending on the polarisation, it reflects 74% across c and 55% along c, a contrast of 20 points by the unrounded values.", "Between 0.5 and 5 eV, a small sphere of it in water absorbs with its most prominent peak at 2.52 eV, where its cross-section for each volume is 37 μm² per μm³ and ε is −3.2 + 6.3i for the polarisation that absorbs most. By 5 eV that cross-section has risen further, to 57. The sphere's plasmon needs ε₁ near −3.5 and a small ε₂.", "From 2.43 eV to 3.40 eV, ε₁ is negative for one polarisation and positive for another, and that is the widest of several such stretches. But to count as hyperbolic it has to be larger in size than ε₂ in both, and no such range is 0.05 eV wide. Within that stretch it comes nearest at 2.69 eV, where ε is −1.1 + 7.1i across c and 1.1 + 7.5i along c."]}, "run_times": {"this_property": ["r²SCAN single point with independent-particle optics (10 atoms, 384 k-points, 192-point k-mesh for the optics, 144 bands, k·p interpolation between the k-points): 2.8 min on 4 vCPUs (AMD EPYC)."]}}